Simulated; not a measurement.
{"formula": "Sc4ZrCo5", "space_group": "P4/mmm", "property": "relaxed structure and formation energy", "method": {"name": "r²SCAN", "program": "dft", "known_error": "On magnetic metals in our tests, it missed measured formation enthalpies by 0.08 eV per atom and volumes by 2% on average. Its competing phases and elements may have used any of our builds. Put on one zero, their energies agreed within 0.13 meV per atom in nine of ten, but about one magnetic run in fifty ended in another state."}, "notes": ["A learned potential took the relaxation's first steps, and DFT finished it. No distortion of lower symmetry was looked for, except any that an order of spins or orbitals brings, so the crystal may be unstable against one.", "The hull is built from a list of measured and predicted phases of these elements, in the same method. Most of those were relaxed by a learned potential and then loosely by DFT, which in a few left the potential's cell as it was.", "In our tests the cohesive energies of 22 transition metals missed by 0.4 eV per atom on average, and a compound carries its elements' errors in proportion.", "The states at the Fermi level are averaged over about 0.1 eV.", "A label such as Sc1 counts that element's sites, in the structure's order.", "The formation energy is relative to hcp Sc (ferromagnetic in r²SCAN, unlike the real metal; the moments lower that metal by about 40 meV per Sc atom), ω-Zr (lower in r²SCAN than its usual form) and ferromagnetic fcc Co (lower in r²SCAN than its usual form).", "Our list of phases has no other structure of this formula, so none was compared.", "r²SCAN puts the magnetic metals Cr, Fe and Co too low in energy beside many of their compounds, so one that has been made can seem unstable, most of all where that element is among its competing phases. In our tests, the formation energies of CoSb, Co₂P, Zr₂Co, HfCo₂, FeGe, FeSi and Cr₃Si lay about 0.1 to 0.2 eV per atom above measured ones, but those of Pt's alloys with Cr or Fe (CrPt₃, FePt, FePt₃ and Fe₃Pt) lay about as far below.", "r²SCAN can give a metal moments that are too large, or that the real one lacks, and can choose the wrong order."], "structure": {"cell": {"a": 3.157, "c": 15.773}, "sites": [["Sc", "2g", 0, 0, 0.2032], ["Sc", "2g", 0, 0, 0.401], ["Zr", "1a", 0, 0, 0], ["Co", "1d", 0.5, 0.5, 0.5], ["Co", "2h", 0.5, 0.5, 0.0976], ["Co", "2h", 0.5, 0.5, 0.3002]], "relaxed_in": "r²SCAN", "before_relaxation": {"source": "a calculated one from the Alexandria database", "space_group": "P4/mmm", "cell": {"a": 3.147, "c": 15.667}, "sites": [["Sc", "2g", 0, 0, 0.2042], ["Sc", "2g", 0, 0, 0.4011], ["Zr", "1a", 0, 0, 0], ["Co", "1d", 0.5, 0.5, 0.5], ["Co", "2h", 0.5, 0.5, 0.0979], ["Co", "2h", 0.5, 0.5, 0.3001]]}}, "values": {"formation_energy_eV_per_atom": -0.31, "energy_above_hull_meV_per_atom": 9, "cohesive_energy_eV_per_atom": 4.85, "band_gap_eV": 0.0, "states_at_fermi_level_per_eV_per_atom": 0.36, "unenhanced_sommerfeld_coefficient_mJ_per_K2_per_mol_of_atoms": 0.85, "density_g_per_cm3": 5.98, "volume_Å3_per_atom": 15.72, "magnetic_order": "ferromagnetic", "kind_of_order_is_decided_in_this_method": true, "net_moment_μB_per_formula_unit": 1.81, "dimensions_of_bonding": 3, "is_polar": false, "nearest_neighbours_Å": {"Sc–Co": 2.71, "Zr–Co": 2.71}, "neighbours": {"Sc1": "8 Co (4 at 2.71 and 4 at 2.78 Å), 5 Sc (1 at 3.12 and 4 at 3.16 Å) and 1 Zr at 3.20 Å", "Sc2": "8 Co (4 at 2.72 and 4 at 2.74 Å) and 6 Sc (2 at 3.12 and 4 at 3.16 Å)", "Zr": "8 Co at 2.71 Å, 4 Zr at 3.16 Å and 2 Sc at 3.20 Å", "Co1": "8 Sc at 2.72 Å and 6 Co (2 at 3.15 and 4 at 3.16 Å)", "Co2": "4 Zr at 2.71 Å, 4 Sc at 2.78 Å and 6 Co (1 at 3.08, 4 at 3.16 and 1 at 3.20 Å)", "Co3": "8 Sc (4 at 2.71 and 4 at 2.74 Å) and 6 Co (1 at 3.15, 4 at 3.16 and 1 at 3.20 Å)"}, "lowest_mixture_of_other_formulas": [{"formula": "Sc3ZrCo4", "space_group": "P4/mmm", "share_of_atoms": 0.8, "formation_energy_eV_per_atom": -0.325, "structure_is_from": "Alexandria"}, {"formula": "ScCo", "space_group": "Pm-3m", "share_of_atoms": 0.2, "formation_energy_eV_per_atom": -0.295, "structure_is_from": "the Materials Project"}], "energy_above_that_mixture_meV_per_atom": 9}, "notes_on_the_results": {"notes": ["The relaxed crystal is itself among the listed phases, one from Alexandria."]}, "run_times": {"relaxation_and_ground_state": ["The learned potential PET-OMat, first guess at the structure, which DFT may not use (10 atoms): 9 s on 4 vCPUs (Intel Xeon).", "r²SCAN single point, 2 runs (10 atoms, spin-polarised): 21 s (50 k-points) and 55 s (324 k-points, light settings) on 4 vCPUs (AMD EPYC).", "r²SCAN single point, 2 runs (20 atoms, 200 k-points, spin-polarised, light settings): 25 to 97 s each on 16 vCPUs (AMD EPYC).", "r²SCAN relaxation, 4 runs (spin-polarised): from 17 s (10 atoms, 288 k-points, 6 steps) to 34 s (20 atoms, 120 k-points, 4 steps) on 16 vCPUs (AMD EPYC), summing to 99 s.", "r²SCAN single point, 9 runs (10 atoms, light settings): from 11 s (324 k-points) to 27 s (324 k-points, spin-polarised) on 4 vCPUs (AMD EPYC), summing to 3.0 min.", "r²SCAN single point, 22 runs (spin-polarised): from 10 s (20 atoms, 162 k-points, light settings) to 48 s (40 atoms, 128 k-points, light settings) on 16 vCPUs, summing to 8.3 min.", "r²SCAN single point with band energies (10 atoms, 576 k-points, bands at 162 k-points, spin-polarised): 25 s on 16 vCPUs (AMD EPYC).", "Together these used 3.6 vCPU-hours."]}}